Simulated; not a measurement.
{"formula": "Tl3I2Br", "space_group": "Immm", "property": "refractive index and optical absorption", "method": {"name": "r²SCAN with spin–orbit coupling, by independent particles, with the shift that would give HSE06's gap without the coupling, and without excitons, local fields or phonons", "program": "dft", "known_error": "In our tests it missed 15 measured gaps of compounds of Tl, Pb or Bi by 0.4 eV on average, mostly too low, and eight refractive indices were 4% too high."}, "notes": ["Each transition is smeared by 0.1 eV, which limits how well an onset is placed.", "In our tests on five halides of Tl or Pb, HSE06's gap with the coupling was 0.4 to 1.0 eV narrower than the measured one.", "The remaining notes are on the crystal's structure and ground state.", "Without spin–orbit coupling, the gap in r²SCAN+rVV10 of a halide of Tl or Pb is typically about 10% too narrow.", "With spin–orbit coupling a gap in r²SCAN+rVV10 is usually too narrow, so it needn't be nearer the real one than the gap without."], "structure": {"cell": {"a": 4.849, "b": 6.85, "c": 14.432}, "sites": [["Tl", "2a", 0, 0, 0], ["Tl", "4i", 0, 0, 0.3456], ["I", "4j", 0.5, 0, 0.172], ["Br", "2d", 0.5, 0, 0.5]], "relaxed_in": "r²SCAN+rVV10", "starting_structure": "a calculated one from the Alexandria database"}, "values": {"refractive_index_at_long_wavelengths": 2.41, "electronic_permittivity": 5.82, "refractive_index_at_589_nm": 2.7, "refractive_index_at_589_nm_by_polarisation": {"along a": 2.7, "along b": 2.69, "along c": 2.7}, "birefringence_at_long_wavelengths": 0.004, "birefringence_at_589_nm": 0.007, "abbe_number": null, "onset_of_direct_absorption_at_1_per_μm_eV": 2.29, "onset_above_band_gap_eV": 0.04, "onset_of_direct_absorption_at_10_per_μm_eV": 3.04, "direct_absorption_at_589_nm_per_μm": 0, "efficiency_of_an_ideal_solar_cell_0.5_μm_thick_by_direct_absorption_percent": 16.2}, "ground_state": {"method": "r²SCAN+rVV10", "program": "dft", "energy_above_hull_meV_per_atom": 30, "magnetic_order": "none"}, "notes_on_the_results": {"notes": ["Every transition is moved up by 0.29 eV, which without the coupling would make the least direct gap 2.58 eV, as in HSE06. The coupling narrows r²SCAN's least direct gap by 0.32 eV, to 1.97 eV, which the shift makes 2.25 eV. It narrows r²SCAN's band gap by 0.33 eV, and the same change turns the 2.58 eV in HSE06 into 2.25 eV.", "Up to 9 eV, the mean ε₂, smoothed by 0.1 eV, has peaks of 11 at 4.6 eV and 4.0 at 8.4 eV.", "The mean index rises by 0.2755 from 656 to 486 nm, for an Abbe number of 6.2, which doesn't count, since the crystal absorbs at or near those wavelengths.", "Sunlight (AM1.5G) offers 9.8 mA/cm² above the band gap of 2.25 eV, of which a film 500 nm thick on a mirror, with no reflection at its front, absorbs 9.0. With only the radiative loss of a perfect absorber with that gap, a film's efficiency would be 16.2%.", "Without the coupling, by the same functional and shift, absorption would reach 1 per μm at 2.67 eV, which is 0.09 eV above its band gap of 2.58 eV; the index at 589 nm would be 2.51; a film's efficiency would be 8.8%."]}, "run_times": {"this_property": ["r²SCAN single point, 2 runs (6 atoms): 14 s (48 k-points) and 14 s (160 k-points) on 4 vCPUs (Intel Xeon).", "r²SCAN single point with band energies, 2 runs (6 atoms, 48 k-points): 9 s (bands at 62 k-points) and 21 s (bands at 34 k-points) on 4 vCPUs.", "HSE06 single point with band energies (6 atoms, 48 k-points, bands at 4 k-points): 19 s on 16 vCPUs (Intel Xeon).", "r²SCAN+SOC single point with band energies (6 atoms, 48 k-points, with a search for the band edges over many further k-points): 22 s on 16 vCPUs (Intel Xeon).", "r²SCAN+SOC single point with independent-particle optics (6 atoms, 48 k-points, 3,072-point k-mesh for the optics, 162 bands): 6.5 min on 16 vCPUs (Intel Xeon).", "r²SCAN single point with independent-particle optics (6 atoms, 48 k-points, 3,072-point k-mesh for the optics, 81 bands): 21 s on 16 vCPUs (AMD EPYC).", "r²SCAN single point with independent-particle optics (6 atoms, 64 k-points, 32-point k-mesh for the optics, 81 bands, k·p interpolation between the k-points): 32 s on 4 vCPUs (AMD EPYC).", "Together these used 2.1 vCPU-hours."]}}